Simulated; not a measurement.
{"formula": "Hg2P3Cl", "space_group": "C2/c", "property": "point defect", "of": {"defect": "O on Cl's site"}, "method": {"name": "HSE06 supercell at one k-point, with the atoms held where r²SCAN left them after a search in PBEsol, and corrected for its size", "program": "VASP 6.6.1, with our DFT code for the band gap and the permittivities, and pydefect 0.10.1 for the correction"}, "notes": ["Charges from +1 to −1 were calculated, in a supercell of 48 atoms whose images lie 10.2 Å apart. There, at one mean-value k-point, away from Γ, VASP relaxed ten defect structures with PBEsol, and then, with r²SCAN, the best at each charge that the defect held. A relaxation stops, often at its first step in the second functional, once it is predicted to gain under 4 meV more in the first or 8 meV in the second, and that gain is counted. One that runs out of steps may have up to 50 meV left. The size correction (after Kumagai and Oba) uses a static permittivity of 17 to 22 by axis.", "VASP then ran HSE06 on three of the defect's structures and on the perfect cell, with the atoms held. Those are the states that were stable in r²SCAN or might become so, and the hybrid hasn't tested any other charge. The valence-band top is the perfect cell's highest level, moved by r²SCAN's step from its k-point to the true top, and the gap of 1.7 eV is HSE06's by our DFT code. These values leave out spin–orbit coupling, which hardly changes the ground state's gap.", "The remaining notes are on the crystal's structure and ground state.", "The gap in r²SCAN is typically 20 to 30% too narrow, by our tests."], "structure": {"cell": {"a": 7.902, "b": 8.888, "c": 7.697, "beta": 97.99}, "sites": [["Hg", "8f", 0.2238, 0.1352, 0.1673], ["P", "4e", 0, 0.306, 0.25], ["P", "8f", 0.117, 0.4426, 0.4736], ["Cl", "4e", 0, 0.8722, 0.25]], "relaxed_in": "r²SCAN", "starting_structure": "a calculated one from the Materials Project"}, "values": {"host_band_gap_eV": 1.74, "stable_charges": [1, -1], "transition_levels": [{"charges": "+1/-1", "above_valence_band_eV": 1.31, "below_conduction_band_eV": 0.43}]}, "ground_state": {"method": "r²SCAN", "program": "our DFT code", "energy_above_hull_meV_per_atom": 0, "magnetic_order": "none"}, "notes_on_the_results": {"notes": ["As the Fermi level rises through the gap, the defect's charge goes from +1 to −1. (+1/−1) lies 1.31 eV above the valence-band top and 0.43 eV below the conduction-band bottom. It takes more than one electron at once (negative U), and there the charge 0 lies 0.41 eV higher by a hydrogen-like estimate.", "Counting from the valence-band top, the study from r²SCAN's energies, in the same gap, has (+1/−1) at 1.19 eV.", "At a charge of −1, it has 1 P at 1.50 Å and 1 Hg at 2.79 Å, where Cl had 6 Hg at 3.04 to 3.45 Å (of which 5 Hg are now 4.06 to 6.05 Å away), and lies 3.1 Å off the site, and one Hg atom has moved 2.7 Å towards the defect's site. At a charge of +1, it has 1 P at 1.51 Å and 1 Hg at 2.46 Å, where Cl had 6 Hg at 3.04 to 3.45 Å (of which 5 Hg are now 3.80 to 5.62 Å away), and lies 2.7 Å off the site.", "At a charge of −1 and +1 it has moved so far that it is really an interstitial beside a vacancy. Only the nearest neighbours are listed, so longer bonds may be left out."], "on_the_method": {"known_error": "Only two deep acceptors' levels were checked, which were 0.06 and 0.13 eV deeper than measured."}}, "run_times": {"this_property": ["Our DFT code, r²SCAN single point (12 atoms, 36 k-points): 8 s on 4 vCPUs (AMD EPYC).", "Our DFT code, r²SCAN single point (12 atoms, 192 k-points): 7 s on 16 vCPUs (AMD EPYC).", "Our DFT code, HSE06 single point with band energies (12 atoms, 63 k-points, bands at 3 k-points): 2.4 min on 16 vCPUs (AMD EPYC).", "Our DFT code, r²SCAN single point with band energies (12 atoms, 75 k-points, bands at 4 k-points): 11 s on 4 vCPUs (AMD EPYC).", "Our DFT code, r²SCAN DFPT Γ-point phonons, permittivity and Born charges with their ground state (12 atoms, 60 k-points, further k-points of its own for the field's response): 69 s on 16 vCPUs (Intel Xeon).", "pydefect, finite-size charge corrections, 11 runs: 2 to 3 s each on 4 vCPUs, summing to 24 s.", "Its runs, timed or not, include those on the perfect crystal, and the semilocal search for the defect's structures."]}}